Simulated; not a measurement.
{"formula": "Cu2Ga2SeS3", "space_group": "C2", "property": "point defect", "of": {"defect": "F on Se's site"}, "method": {"name": "r²SCAN supercell at one k-point, searched from several starting structures in PBEsol, corrected for its size, and set against HSE06's band edges", "program": "VASP 6.6.1, with our DFT code for the band edges and the permittivity, and pydefect 0.10.1 for the correction", "known_error": "Twenty donors' levels were 0.15 eV from measured ones on average, but the seven deeper than 0.1 eV were 0.4 off and the worst 1.4; formation energies were 0.5 eV off for Schottky and Frenkel pairs, nearly all in halides, and a like calculation of neutral oxygen vacancies was 0.8 eV off."}, "notes": ["Charges from +1 to −3 were calculated, in a supercell of 48 atoms whose images lie 10.0 Å apart. There, at one mean-value k-point, away from Γ, VASP relaxed 19 defect structures with PBEsol, and then, with r²SCAN, the best at each charge that the defect held. A relaxation stops, often at its first step in the second functional, once it is predicted to gain under 4 meV more in the first or 8 meV in the second, and that gain is counted. One that runs out of steps may have up to 50 meV left. The size correction (after Kumagai and Oba) uses a static permittivity of 9.9 to 10.7 by axis.", "F₂ is taken as no richer than at 1000 K and 1 bar, and all else is at 0 K.", "The remaining notes are on the crystal's structure and ground state.", "r²SCAN puts Cu's and Ag's filled d levels too high, so such a compound's gap is typically 0.6 to 1.1 eV too narrow, and can close."], "caution": "Some of these results are doubtful; see the notes after them.", "structure": {"cell": {"a": 11.926, "b": 5.38, "c": 5.397, "beta": 116.67}, "sites": [["Cu", "4c", 0.1324, 0, 0.8679], ["Ga", "4c", 0.1267, 0.4804, 0.3825], ["Se", "2a", 0, 0.7444, 0], ["S", "2b", 0, 0.2353, 0.5], ["S", "4c", 0.2498, 0.2355, 0.2522]], "relaxed_in": "r²SCAN", "starting_structure": "a calculated one from the Open Quantum Materials Database"}, "values": {"host_band_gap_eV": 1.93, "stable_charges": [1, -1], "transition_levels": [{"charges": "+1/-1", "above_valence_band_eV": 1.33, "below_conduction_band_eV": 0.6}], "formation_energy_with_fermi_level_at_valence_band_top_eV": {"+1": 0.59, "0": 2.15, "-1": 3.25, "-2": 5.84, "-3": 8.09}, "formation_energy_with_fermi_level_in_mid_gap_eV": 1.56, "growth_for_these_energies": {"favours_the_defect": "most", "chemical_potentials_from_elements_at_0_K_eV": {"F": -3.71, "Se": -0.91}, "in_equilibrium_with": ["elemental Cu", "solid CuGaSe₂ from the Materials Project", "solid GaF₃ from the Materials Project", "solid GaSe from the Materials Project"]}}, "ground_state": {"method": "r²SCAN", "program": "our DFT code", "energy_above_hull_meV_per_atom": 5, "magnetic_order": "none"}, "notes_on_the_results": {"notes": ["Aligned by the mean electrostatic potential, HSE06's valence-band top lies 0.67 eV below r²SCAN's, and its conduction-band bottom 0.18 eV above r²SCAN's, whose gap is 1.08 eV with the supercell's settings. Unless it is said below, a deep level stays put while those edges move, so its depth changes by that edge's shift.", "The level (+1/−1) takes more than one electron at once (negative U), and there the charge 0 lies 0.24 eV higher.", "At a charge of +1, it has 2 Ga at 1.99 Å, where Se had 2 Ga at 2.40 Å and 2 Cu at 2.43 Å (of which 2 Cu are now 3.40 Å away), and lies 0.8 Å off the site. At a charge of −1, it has 1 Ga at 1.96 Å and 2 Cu at 2.30 to 2.33 Å, where Se had 2 Ga at 2.40 Å and 2 Cu at 2.43 Å (of which 1 Ga is now 2.94 Å away), and lies 0.9 Å off the site, and 2 Ga atoms have moved 0.6 to 0.7 Å towards the defect's site.", "These energies put the crystal 5 meV per atom above its competing phases of other formulas, which is within the functional's error, so it is taken as level with them, which narrows the chemical potentials' range or fixes them.", "The following capture's numbers are only for information, and aren't settled, since its level may in truth be shallow. At a charge of −1 the defect can capture a hole from the valence-band top, which frees 1.09 eV. Its luminescence isn't settled, since with the atoms held the charge of 0 didn't stay on the defect, so these numbers are only for information. The atoms then move, by 11.7 amu^½ Å in mass-weighted distance, and give 0.55 eV to phonons, so the emission peaks at 0.54 eV. Of that relaxation, 0.03 eV is the correction for the cell's size, mostly for the ions' polarisation beyond it. The motion and its forces are only those within the cell. By the forces that set off that motion, the phonons' mean energy is 5 meV, and so the Huang–Rhys factor is 114. That makes the band 0.12 eV wide at half its height in the cold, and 0.40 eV at 300 K. The two states' parabolas cross 0.13 eV up, which is the classical barrier to capture without light. Any error in HSE06's gap passes into these energies. This capture is at the level (0/−1), 1.09 eV above the valence-band top and 0.84 eV below the conduction-band bottom. That isn't among the levels above, since the state at a charge of 0 misses being stable by 0.24 eV where it comes nearest. In that state, with one unpaired electron and 39% of the atoms' spin on one Ga, it has 2 Ga at 1.87 to 2.21 Å, where Se had 2 Ga at 2.40 Å and 2 Cu at 2.43 Å (of which 2 Cu are now 3.08 to 3.15 Å away), and lies 0.8 Å off the site.", "The size correction reaches 2.0 eV, so the energy at a charge of −3 is less sure. Only the nearest neighbours are listed, so longer bonds may be left out."]}, "run_times": {"this_property": ["Our DFT code, r²SCAN single point (8 atoms, 60 k-points): 6 s on 4 vCPUs (AMD EPYC).", "Our DFT code, HSE06 single point (8 atoms, 5×5×5 k-mesh): 72 s on 16 vCPUs (AMD EPYC).", "Our DFT code, r²SCAN single point with band energies (8 atoms, 128 k-points, bands at 4 k-points): 9 s on 4 vCPUs (AMD EPYC).", "Our DFT code, r²SCAN DFPT Γ-point phonons, permittivity and Born charges with their ground state (8 atoms, 128 k-points, 432-point k-mesh for the density and further k-points of its own for the field's response): 2.0 min on 16 vCPUs (AMD EPYC).", "pydefect, finite-size charge corrections, 24 runs: 2 to 3 s each on 4 vCPUs (AMD EPYC), summing to 52 s.", "Its runs, timed or not, include those on the perfect crystal, and any on an element, but not those behind its hull of competing phases."]}}